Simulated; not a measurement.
{"formula": "Ag3Au2Zn9", "space_group": "C2/m", "property": "optical response and colour of a metal", "method": {"name": "r²SCAN", "program": "dft", "known_error": "In our tests on 21 metals, its reflectance near 633 nm missed the measured one by 4 percentage points in the median, but by 19 to 28 in copper, TiN and AuAl₂, and in an earlier test by 38 in VN."}, "notes": ["The spectrum is that of independent particles, without local fields or spin–orbit coupling. The free electrons' damping isn't calculated, but taken as 0.1 eV. The transitions between bands are smeared by 0.1 eV, and their lifetimes, which would smooth peaks and dips, are left out.", "A reflectance is a flat surface's at normal incidence, and the colour is that of its mirror reflection in daylight. They and ε are means over polarisations. The film is free-standing and has that mean ε, and the sunlight is AM1.5G. The sphere is far smaller than the wavelength, and a value for a range is a mean over photon energy.", "r²SCAN puts the filled d bands of Ag too high, so any transitions from them begin too low, in a true metal by some tenths of an eV.", "The lowest plasmon is taken as the first energy at which ε₁ rises through zero with an ε₂ under 2, or under 5 if that zero is sharp. The strongest peak of energy loss can lie far higher. Over 8 eV ε₁ often grazes zero, so the plasmon can be many eV wide, and another zero could have counted. Its energy hasn't been tested against measurement."], "values": {"unscreened_plasma_energy_of_free_electrons_eV": 6.42, "least_unscreened_plasma_energy_over_polarisations_eV": 5.53, "polarisation_of_plasmon_and_onset": "in the direction in which the crystal conducts best", "lowest_plasmon_eV": 11.29, "interband_onset_eV": null, "reflectance_percent": {"450 nm": 70, "550 nm": 70, "633 nm": 73, "650 nm": 74}, "permittivity_at_633_nm": {"ε1": -17, "ε2": 21}, "interband_ε2": {"0.5 eV": 91, "0.75 eV": 68, "1 eV": 54, "1.25 eV": 43, "1.5 eV": 30, "2 eV": 20, "3 eV": 11, "5 eV": 3.2}, "plasmonic_quality_−ε1/ε2_at_633_nm": 0.83, "colour_CIELAB": {"L*": 87, "a*": 2, "b*": 0, "C*": 2}, "sunlight_absorbed_by_an_opaque_piece_percent": 24, "daylight_through_a_10_nm_film_percent": 19, "width_of_hyperbolic_range_eV": 0.0, "absorption_of_a_small_sphere_in_water_um2_per_um3": {"400 to 700 nm": 12, "700 to 1350 nm": 2.6}, "mean_interband_ε2_from_800_to_2500_nm": 55}, "structure": {"cell": {"a": 10.48, "b": 9.941, "c": 4.399, "beta": 104.71}, "sites": [["Ag", "2a", 0, 0, 0], ["Ag", "4i", 0.2666, 0, 0.1451], ["Au", "4h", 0, 0.3488, 0.5], ["Zn", "2b", 0, 0.5, 0], ["Zn", "8j", 0.1365, 0.2653, 0.0726], ["Zn", "8j", 0.1437, 0.1257, 0.5696]], "relaxed_in": "r²SCAN", "starting_structure": "a calculated one from the Alexandria database"}, "ground_state": {"method": "r²SCAN", "program": "dft", "energy_above_hull_meV_per_atom": 66, "magnetic_order": "none"}, "notes_on_the_results": {"notes": ["The free electrons' plasma energy is 6.42 eV (7.6 at 3° from c, 6.0 along b and 5.5 nearly perpendicular to the bc plane). The plasmon is given for light polarised in the direction in which the crystal conducts best. With the transitions between bands, the lowest plasmon lies at 11.29 eV, where that polarisation's ε₁ rises through zero and ε₂, with the free electrons' part, is 1.4.", "For light polarised in the direction in which the crystal conducts best, the ε₂ of the transitions between bands is already over 1 at 0.3 eV, the lowest energy that is looked at, so no onset is given. A clear window, in which it stays under 1 just above the plasmon, is looked for only where the plasmon lies under 5 eV.", "The absorption of a small sphere of it in water has no strong, clear peak between 0.5 and 5 eV, but rises to 162 μm² per μm³ by 5 eV. The sphere's plasmon needs ε₁ near −3.5 and a small ε₂."]}, "run_times": {"this_property": ["r²SCAN single point with independent-particle optics (14 atoms, 288 k-points, 171 bands, k·p interpolation between the k-points): 89 s on 16 vCPUs (Intel Xeon)."]}}